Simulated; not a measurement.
{"formula": "MgSn2Bi", "space_group": "P2_1/m", "property": "Bader charges", "method": {"name": "r²SCAN+rVV10, with Bader's analysis of the density", "program": "our DFT code", "known_error": "In our tests on over 100 crystals, our DFT code's and VASP's mean charges of an element differed by 0.01 e in the median, and by about 0.3 e at most, in perchlorates, where our DFT code's match a calculation with all the electrons."}, "notes": ["A Bader charge is not an oxidation state: in a salt it's usually smaller, and in an alloy it also counts how the atoms share the space.", "Our own script averages the atoms' charges, and gives any maximum of the density on a bond between two like atoms of a non-metal or metalloid to those atoms.", "Electrons between the atoms, as in an electride, count as an atom's unless the density has a maximum there.", "The values leave out spin–orbit coupling."], "structure": {"cell": {"a": 4.511, "b": 4.269, "c": 11.276, "beta": 90.48}, "sites": [["Mg", "2e", 0.1027, 0.25, 0.3735], ["Sn", "2e", 0.1002, 0.25, 0.8666], ["Sn", "2e", 0.3905, 0.25, 0.1132], ["Bi", "2e", 0.386, 0.25, 0.6245]], "relaxed_in": "r²SCAN+rVV10", "starting_structure": "a calculated one from the Alexandria database"}, "values": {"mean_charges_e": {"Mg": 1.48, "Sn": -0.1, "Bi": -1.28}, "mean_basin_volumes_Å3": {"Mg": 8.5, "Sn": 28.4, "Bi": 43.3}}, "ground_state": {"method": "r²SCAN+rVV10", "program": "our DFT code", "energy_above_hull_meV_per_atom": 110, "magnetic_order": "none"}, "run_times": {"this_property": ["Our DFT code, r²SCAN+rVV10 single point with Bader charges (8 atoms, 384 k-points): 18 s on 16 vCPUs (AMD EPYC)."]}}